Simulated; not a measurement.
{"formula": "K4Zn2SnSi", "space_group": "Amm2", "property": "spin–orbit splittings at the band edges", "method": {"name": "r²SCAN with spin–orbit coupling", "program": "dft", "known_error": "In our tests on 11 semiconductors with no atom heavier than tellurium, r²SCAN's split-off energies were typically 5% under the measured ones (in Carrier and Wei, arXiv:cond-mat/0403409), while its gaps are usually too narrow, and its spin splittings have had only one test against measurement (Sakano et al., arXiv:1205.3005)."}, "notes": ["The bands, and so the gap, were made self-consistent with spin–orbit coupling, with no atom moved.", "Coordinates of k are in the reciprocal axes of the conventional cell."], "values": {"r²SCAN_gap_without_the_coupling_eV": 0.5, "r²SCAN_gap_with_the_coupling_eV": 0.5, "valence_top_at": "near k = (0, 0.96, 0)", "conduction_bottom_at": "near k = (0, 0, 0.08)", "valence_spin_splitting_meV": 8, "valence_spin_splitting_coefficient_α_eV_Å": 0.16, "conduction_spin_splitting_meV": 0}, "structure": {"cell": {"a": 6.256, "b": 10.652, "c": 7.938}, "sites": [["K", "4d", 0, 0.1637, 0], ["K", "4e", 0.5, 0.1729, 0.2937], ["Zn", "4c", 0.2704, 0, 0.6671], ["Sn", "2a", 0, 0, 0.4205], ["Si", "2b", 0.5, 0, 0.9002]], "relaxed_in": "r²SCAN", "starting_structure": "a calculated one from the Open Quantum Materials Database"}, "ground_state": {"method": "r²SCAN", "program": "dft", "energy_above_hull_meV_per_atom": 0, "magnetic_order": "none"}, "notes_on_the_results": {"notes": ["Without the coupling, neither edge is a threefold level that lies clear of the other bands, so no split-off energy is given.", "Spins at the valence edge: the band's two branches lie 7.6 meV apart. The edge lies 0.025 Å⁻¹ from the zone-boundary point k = (0, 1, 0), where time reversal makes them meet, and under 1 meV higher than the band there. Near that point they part by 2αk, with a linear coefficient α of 0.16 eV Å along [0 1 0] and next to nothing across it. The spins keep mostly to one axis, along [1 0 0]. Their component along it makes up 100% of their squared length, with each direction of k weighted by its splitting squared. Rashba's pattern makes up 53% of the spins' squared length, with the same weights.", "Spins at the conduction edge: the band's two branches lie within 1 meV of each other. The edge lies 0.066 Å⁻¹ from Γ, where time reversal makes them meet, and 3.0 meV lower than the band there. That is more than the splitting, so the edge has been moved by something else, and no linear coefficient describes it. Close to Γ the band's branches part by 2αk, with α of 0.10 eV Å across [0 0 1] and next to nothing along it, which doesn't count as the edge's.", "The remaining notes are on the crystal's structure and ground state.", "At its size, the gap in r²SCAN is typically 20 to 40% too narrow, by our tests, and can be under half the real one."]}, "run_times": {"this_property": ["r²SCAN+SOC single point with band energies (8 atoms, 72 k-points, with a search for the band edges over many further k-points): 52 s on 16 vCPUs (Intel Xeon)."]}}